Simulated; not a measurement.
{"formula": "WIr2", "space_group": "Pnma", "property": "plasma frequency and Fermi velocity", "method": {"name": "r²SCAN", "program": "The DFT code and BoltzTraP2 26.3.1", "known_error": "In our tests on 28 metals, its plasma frequencies missed the measured ones by 13% in the median and were mostly too high, most of all in the magnets Fe and FeSn, at 1.7 and 2.6 times the measured."}, "notes": ["BoltzTraP2 interpolated the bands from 3696 irreducible k-points. The sums over the Fermi surface are at 300 K, without spin–orbit coupling. The plasma frequency is Drude's, unscreened. All electrons are taken to have one mean free path λ, which isn't calculated. Correlations that make electrons heavier are left out."], "structure": {"cell": {"a": 4.801, "b": 4.381, "c": 8.346}, "sites": [["W", "4c", 0.1703, 0.25, 0.1569], ["Ir", "4c", 0.1571, 0.25, 0.8281], ["Ir", "4c", 0.1666, 0.25, 0.4932]], "relaxed_in": "r²SCAN", "starting_structure": "a calculated one from the Alexandria database"}, "values": {"plasma_frequency_eV": 2.85, "rms_fermi_velocity_1e5_m_per_s": 4.32, "resistivity_times_mean_free_path_1e-16_ohm_m2": 30.5, "lowest_plasma_frequency_eV": 2.6, "highest_plasma_frequency_eV": 3.27, "resistivity_times_mean_free_path_along_best_axis_1e-16_ohm_m2": 23.4, "resistivity_times_mean_free_path_along_worst_axis_1e-16_ohm_m2": 37.4}, "ground_state": {"method": "r²SCAN", "program": "dft", "energy_above_hull_meV_per_atom": 0, "magnetic_order": "none"}, "notes_on_the_results": {"notes": ["The plasma frequency is 3.27 eV along a, 2.64 along c and 2.60 along b, with a root mean square of 2.85. On their own k-mesh, these sums have 0.24 states per eV and atom at the Fermi level.", "The resistivity times λ is 23.4 × 10⁻¹⁶ Ω m² along a, 34.4 along c and 37.4 along b, with a harmonic mean of 30.5."]}, "run_times": {"this_property": ["r²SCAN single point with band energies, 13 runs (12 atoms, 252 k-points): from 9 s (bands at 80 k-points) to 32 s (bands at 924 k-points) on 16 vCPUs (AMD EPYC), summing to 4.8 min.", "BoltzTraP2, band interpolation and Boltzmann transport, 4 runs (12 atoms, 7 bands): from 4 s (80 irreducible k-points) to 11 s (1,320 irreducible k-points) on 4 vCPUs (Intel Xeon), summing to 24 s.", "BoltzTraP2, band interpolation and Boltzmann transport (12 atoms, 7 bands, 3,696 irreducible k-points): 86 s on 32 vCPUs (AMD EPYC).", "Together these used 2.1 vCPU-hours."]}}